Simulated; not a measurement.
{"reaction": "SeCl(SH) → SeCl + SH", "what": "Loss of SH from chloro(sulfanyl)selenium as a radical, in the gas", "ligands": {"SH": "sulfanyl"}, "about": "Each species is calculated as one uncharged molecule in vacuum, in its lowest form found, whatever its form in a real solid, liquid or vapour. Molecules are chosen to fill series, and some have never been made.", "series": ["Loss of SH from MCl(SH) as a radical, in the gas", "Loss of X from SeClX as a radical, in the gas", "Loss of SH from Se(SH)Z as a radical, in the gas"], "method": {"program": "The DFT code, in Gaussian basis sets, with all electrons and scalar relativity (X2C).", "structures": "Shapes, conformers and spins were searched with the learned potential OrbMol-v2. The lowest few of each spin were then relaxed in PBE0-D3(BJ), which also gave the harmonic vibrations. That used x2c-TZVPPall on C and H, and the energies' basis on other atoms.", "energies": "Single points on those structures, each with a search for lower electronic states, in x2c-TZVPPall (quadruple zeta from K on) with added diffuse functions, and with no counterpoise correction. Open shells are unrestricted, and so is a singlet where that lowers it. Each species has the spin that is lowest in ωB97M-V, which is the main method. ωB97M(2) is a double hybrid.", "CCSD(T)": "On restricted Hartree–Fock orbitals, in x2c-TZVPPall, plus MP2's change on going to x2c-QZVPPall with added diffuse functions. Hf to Hg instead have cc-pwCVTZ-PP and cc-pwCVQZ-PP, with core potentials. The valence is correlated, with any shells just under it, and the rest is frozen. It isn't extrapolated to a complete basis.", "thermal_terms": "An ideal gas at 1 bar, of rigid rotors with PBE0-D3(BJ)'s unscaled harmonic vibrations. The entropy of modes under about 100 cm⁻¹ is damped by Grimme's formula. Only one conformer counts, so entropies and free energies of floppy molecules are rough. All the methods share these terms, and the spin–orbit shift.", "charges_and_bond_orders": "Intrinsic charges and spin populations come from the DFT code's own form of intrinsic atomic orbitals, and bond orders are Wiberg–Mayer indices in similar orbitals.", "spin_orbit_coupling": "Only degenerate radicals' first-order lowering is counted, from their PBE0 orbitals, or for a free atom from the DFT code's built-in PBE atom."}, "check_against_measurements": "This reaction counts as unchecked, as the check had too few cases like it. On 36 measured main-group bond enthalpies (nearly all to H, halogens or alkyls, and none of them to Ga or In), ωB97M-V is off by a mean of 10 kJ/mol (3.1%), and passes the marks that were set beforehand.", "check_of_the_search": "Of 139 random reactions that were searched again, with 2.5 times the effort and other random starts, 0 of 263 species and 2 of 32 saddles came out over 4 kJ/mol lower. The largest fall in a barrier was 41 kJ/mol (13%). The reaction enthalpies moved by a mean of 0.1 kJ/mol (0.04%). That leaves out 1 whose repeat hadn't ended.", "products_less_reactants": {"enthalpy_at_298_K_kJ_per_mol": {"ωB97M-V": 233.2, "PBE0-D3(BJ)": 242.1, "r²SCAN-D4": 239.4, "ωB97M(2)": 237.7, "CCSD(T)": 230.3}, "agreement": "The 5 values agree on its sign. They span 12 kJ/mol, or 5% of ωB97M-V's.", "its_parts_kJ_per_mol": {"ωB97M-V electronic energy": 251.8, "spin–orbit shift": -12.8, "PBE0-D3(BJ) zero-point energy": -10.3, "heating to 298 K": 4.5}, "PBE0-D3(BJ)_entropy_at_298_K_J_per_mol_K": 129, "ωB97M-V_Gibbs_energy_at_1_bar_kJ_per_mol": {"298 K": 195, "500 K": 168, "700 K": 142}, "D3(BJ)_dispersion's_part_of_PBE0's_value_kJ_per_mol": 6.4}, "the_broken_bond_in_PBE0-D3(BJ)": {"ligand": "SH", "distances_Å": {"Se–S": 2.148}, "bond_order": 1.11, "relaxed_force_constant_N_per_m": 244, "ligand's_intrinsic_charge_e": 0.01, "ligand's_Bader_charge_e": -0.08, "electronic_energy_to_part_the_unrelaxed_fragments_kJ_per_mol": 264, "their_relaxation_afterwards_kJ_per_mol": {"the rest": -3, "the ligand": 0}}, "ceilings_on_the_rate": {"method": "A rough ceiling, as no path was searched: the equilibrium constant, times the rate at which the two products would rejoin if every collision of hard spheres 5 Å across did so, and at most kT/h. A barrier to rejoining, a change of spin or the need to line up makes the real rate lower, perhaps by powers of ten. It's the forward rate alone, in the high-pressure limit, so a small molecule at a reactor's pressure can be far slower, and a surface far faster. The rates aren't checked against measurements, and an error of 10 kJ/mol changes one 8-fold at 300 °C. The methods share their entropies, whose error can be tenfold too, and isn't in the spread.", "200 °C": {"log10_of_the_rate_per_s": {"ωB97M-V": -9.1, "PBE0-D3(BJ)": -10.1, "r²SCAN-D4": -9.8, "ωB97M(2)": -9.6, "CCSD(T)": -8.8}, "spread_across_methods_in_powers_of_ten": 1.3, "in_ωB97M-V": {"set_by": "the products' parting", "ΔH_kJ_per_mol": 234, "log10_of_the_prefactor_of_exp(−ΔH/RT)_per_s": 16.7}}, "300 °C": {"log10_of_the_rate_per_s": {"ωB97M-V": -4.6, "PBE0-D3(BJ)": -5.4, "r²SCAN-D4": -5.2, "ωB97M(2)": -5.0, "CCSD(T)": -4.4}, "spread_across_methods_in_powers_of_ten": 1.1, "in_ωB97M-V": {"set_by": "the products' parting", "ΔH_kJ_per_mol": 234, "log10_of_the_prefactor_of_exp(−ΔH/RT)_per_s": 16.7}}, "400 °C": {"log10_of_the_rate_per_s": {"ωB97M-V": -1.5, "PBE0-D3(BJ)": -2.2, "r²SCAN-D4": -2.0, "ωB97M(2)": -1.8, "CCSD(T)": -1.3}, "spread_across_methods_in_powers_of_ten": 0.9, "in_ωB97M-V": {"set_by": "the products' parting", "ΔH_kJ_per_mol": 233, "log10_of_the_prefactor_of_exp(−ΔH/RT)_per_s": 16.6}}}, "species": [{"species": "SeCl(SH)", "name": "chloro(sulfanyl)selenium", "formula": "HClSSe", "spin": "singlet", "starts_relaxed": {"by the learned potential": 24, "by DFT, until clearly higher": 3}, "in_PBE0-D3(BJ)": {"bonds_to_the_centre": [{"ligand": "Cl", "count": 1, "distances_Å": {"Se–Cl": 2.181}, "bond_order": 0.87, "relaxed_force_constant_N_per_m": 220, "ligand's_intrinsic_charge_e": -0.25}, {"ligand": "SH", "count": 1, "distances_Å": {"Se–S": 2.148}, "bond_order": 1.11, "relaxed_force_constant_N_per_m": 244, "ligand's_intrinsic_charge_e": 0.01}], "angles_degrees": {"Cl–Se–S": [104]}, "centre's_charge_e": {"intrinsic": 0.24, "Bader": 0.44}, "dipole_moment_D": 1.68, "highest_filled_level_eV": -7.09, "orbital_gap_eV": 4.71, "zero_point_energy_kJ_per_mol": 29.2, "entropy_at_298_K_J_per_mol_K": 311, "strongest_harmonic_infrared_bands_[cm⁻¹,km/mol]": [[161, 1], [389, 63], [432, 3], [848, 3]], "atoms_Å": "Se 0.000 0.000 0.000; Cl -0.671 -1.028 1.803; S -1.668 1.236 -0.551; H -1.369 2.320 0.192"}}, {"species": "SeCl", "name": "selenium monochloride", "formula": "ClSe", "spin": "doublet", "⟨S²⟩_in_ωB97M-V": 0.753, "starts_relaxed": {"by the learned potential": 8, "by DFT, until clearly higher": 1}, "in_PBE0-D3(BJ)": {"bonds_to_the_centre": [{"ligand": "Cl", "count": 1, "distances_Å": {"Se–Cl": 2.117}, "bond_order": 1.16, "relaxed_force_constant_N_per_m": 298, "ligand's_intrinsic_charge_e": -0.13}], "centre's_charge_e": {"intrinsic": 0.13, "Bader": 0.3}, "centre's_intrinsic_spin_population": 0.89, "dipole_moment_D": 0.67, "highest_filled_level_eV": -6.81, "orbital_gap_eV": 2.36, "zero_point_energy_kJ_per_mol": 2.7, "entropy_at_298_K_J_per_mol_K": 245, "strongest_harmonic_infrared_bands_[cm⁻¹,km/mol]": [[455, 21]], "atoms_Å": "Se 0.000 0.000 0.000; Cl -0.009 -1.930 0.871"}}, {"species": "SH", "name": "sulfanyl radical", "formula": "HS", "smiles": "[SH]", "spin": "doublet", "⟨S²⟩_in_ωB97M-V": 0.753}], "run_times": ["search over shapes, conformers and spins, with the learned potential OrbMol-v2, 3 runs (2 to 4 atoms): 10 to 17 s each on 4 vCPUs (AMD EPYC).", "PBE0-D3(BJ) relaxations and vibrations, in the DFT code, 3 runs (2 to 4 atoms): 5 to 124 s each on 4 vCPUs (AMD EPYC).", "single points in four functionals, with PBE0's charges and bond orders, in the DFT code, 3 runs (2 to 4 atoms): 8 to 48 s each on 4 vCPUs (AMD EPYC).", "CCSD(T) in a triple-zeta basis, and MP2 in a quadruple-zeta one, in the DFT code (4 atoms): 11 s on 8 vCPUs (AMD EPYC).", "CCSD(T) in a triple-zeta basis, and MP2 in a quadruple-zeta one, in the DFT code, 2 runs (2 atoms): 4 to 16 s each on 4 vCPUs (AMD EPYC).", "PBE0-D3(BJ) single points of the two unrelaxed fragments, in the DFT code (2 atoms): 10 s on 4 vCPUs (AMD EPYC)."]}